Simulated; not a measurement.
{"material": "amorphous SiO₂/largely crystalline HfO₂ with an oxide layer of Sc, at 3.6×10¹⁴ cations/cm²", "family": "thinner and thicker dipole layers between amorphous silica and largely crystalline hafnia", "design": {"dopant": "Sc", "codopant": null, "share": 50, "cations": 4}, "added_cations_1e14_per_cm2": {"Sc": 3.63}, "method": "Learned potentials made this structure. NEP89 quenched the two films, and PET-MAD relaxed them, and then, with every mass set to 25 u, melted the middle of the stack at 5000 K, held it at 3200 K for 4.5 ps, cooled it to 1400 K in 9 ps and then to 100 K, and relaxed it. r²SCAN at 500 eV (PAW, Γ point, dipole correction) then relaxed it for up to 12 steps, towards 0.12 eV/Å. Atoms tagged 0 stayed where the potentials put them, and those tagged 2 moved as one body. The undoped stacks' and crystalline oxides' values were calculated beforehand in the DFT code, with the same PAW files. A threshold shift is the vacuum step of a blank, which is the same stack with a layer of HfO₂, less this stack's. The blank's layer has as many cations as this one. What HSE06 adds to the blank is taken from a blank with eight. No cell was tested for whether bonds still join the silica to the hafnia.", "check_against_measurements": "At this dose the method failed its check. With La, Al and Y, mean shifts from the blank were 0.165 V off, where predicting no shift gives 0.166, though the three came out in the measured order. From the stack with no layer, which wasn't the check's zero, they were 0.05 V off. The measured values were interpolated or scaled from other doses, and the other elements and quantities are unchecked at this one. Measured with Sc alone, in other stacks: −0.05 V for a whole film of its oxide, with fixed charge taken out (Adachi et al., ECS Transactions 11(4), 157, 2007).", "limits": "There is no silicon channel, gate metal or fixed charge, and the layer was put at the interface by hand. The potentials have no explicit long-range electrostatics. PET-MAD's energies favour large dipoles more than r²SCAN's do, so it probably exaggerates differences between layers. The slab's free faces can set its gap. The melt's height is fixed by an assumed volume for each oxide, which the added thickness mostly repeats.", "note": "This is one small glass. Its step scatters from glass to glass by 0.6 to 1.2 V, depending on the layer, so only the mean of many is a prediction. A state's shares are as the DFT code divides it among the atoms, and another division would give other shares.", "zero_of_the_shifts": "The blank only adds HfO₂ to HfO₂, which should shift nothing, yet its vacuum step lies 0.21 ± 0.05 V from that of the stack with no layer, for an unknown cause. So the zero of these shifts is unsure by about that much, and those from the blank were mostly more negative than the measured ones. This layer's mean shift is negative from the blank and positive from the stack with no layer, so the calculation doesn't show which way it moves a threshold.", "threshold_shift_of_all_cells_V": {"mean": -0.007, "standard_error": 0.067, "cells": 128, "mean_from_the_stack_with_no_layer": 0.206}, "r2SCAN": {"vacuum_step_hafnia_less_silica_eV": -1.419, "slab_gap_eV": 4.176, "highest_filled_state_shares": {"Si": 0.01, "O": 0.95, "Hf": 0.03, "Sc": 0.0}, "lowest_empty_state_shares": {"Si": 0.01, "O": 0.23, "Hf": 0.12, "Sc": 0.64}, "threshold_shift_V": -0.294, "largest_force_left_eV_per_angstrom": 0.081, "dopants": {"Sc": {"effective_coordination_number": 4.34, "oxygen_bond_angstrom": 2.043, "share_of_its_oxygens_on_Si": 0.5, "share_of_its_oxygens_on_Hf": 0.62}}, "Si_O_Si_bridges": 43, "oxygens_on_one_Si": 11, "O_O_bonds": 0}, "structure_from_the_learned_potentials": {"cell_angstrom": [10.5, 10.5, 28.0], "elements": "Si O Si O O O O Si Si Si O Si Si O O O O O Si O O O Si Si O O Si O O Si Si O Si O O O O O Si O O Si O O O O O Si Si O O O O Si Si O O O O O O Si Si O O O O Si O Si O O O Hf Hf O Hf Hf O Hf Hf O O O O O O O O O Hf Hf Hf O O O O O O O Hf Hf Hf Hf O O O O Hf O O O Hf O O Hf O O O O O Hf O O O O O Hf O O O O Hf O Hf Hf Hf Hf O O O O O Hf O O Sc O O Sc O Sc O Sc", "tags": "1111100100001101100111010101011000010011100001010010110000011100101110112221112112112111112221111212111212121111121222121121221211121111121112211111111111", "positions_angstrom": [[7.322, 6.807, 10.104], [1.57, 4.031, 12.336], [1.607, 4.739, 10.801], [3.666, 1.694, 12.248], [7.406, 0.346, 10.326], [4.228, 0.771, 6.209], [3.615, 0.023, 8.564], [10.225, 6.237, 10.308], [8.544, 1.323, 6.325], [1.654, 8.799, 6.83], [7.317, 7.693, 6.307], [6.32, 3.353, 6.361], [6.869, 4.182, 11.722], [6.871, 3.18, 10.427], [10.498, 6.438, 8.751], [6.728, 5.69, 11.113], [10.18, 4.663, 10.797], [3.289, 8.769, 6.66], [4.272, 9.977, 7.179], [6.491, 8.185, 10.349], [2.54, 8.387, 13.294], [3.279, 5.831, 13.835], [1.027, 1.058, 6.041], [5.664, 3.049, 9.347], [3.034, 5.487, 8.226], [4.634, 1.944, 9.916], [7.544, 6.204, 6.949], [8.868, 7.058, 10.593], [8.376, 9.32, 8.19], [3.744, 0.898, 10.832], [7.235, 0.187, 11.992], [3.107, 3.1, 7.335], [0.102, 6.146, 7.171], [7.594, 2.522, 5.777], [7.888, 10.376, 5.909], [0.034, 1.437, 12.183], [9.104, 5.886, 6.642], [1.35, 9.315, 8.371], [0.918, 8.402, 13.279], [9.895, 0.073, 9.991], [1.265, 6.391, 10.866], [2.081, 4.222, 7.871], [1.308, 1.248, 7.646], [0.946, 4.78, 6.863], [2.177, 1.953, 5.262], [0.563, 9.204, 11.896], [8.712, 1.345, 7.97], [4.904, 8.297, 10.74], [7.343, 9.203, 6.91], [6.665, 4.953, 6.369], [6.974, 1.566, 12.81], [1.139, 9.95, 5.782], [4.318, 9.82, 10.853], [3.979, 5.638, 9.521], [8.544, 0.18, 9.094], [5.803, 9.532, 7.301], [6.145, 2.661, 7.84], [0.892, 7.412, 6.521], [7.179, 6.339, 8.528], [8.755, 10.182, 12.489], [1.542, 3.845, 9.382], [10.16, 0.006, 11.603], [2.012, 0.276, 8.758], [4.918, 3.121, 5.524], [3.304, 4.95, 10.881], [10.025, 1.533, 5.68], [2.164, 0.814, 10.277], [3.743, 7.345, 13.38], [5.152, 4.58, 9.209], [3.613, 2.255, 6.035], [4.259, 7.238, 9.637], [5.986, 9.545, 16.825], [2.164, 9.698, 20.889], [9.17, 8.026, 22.019], [0.431, 5.59, 20.41], [2.153, 2.79, 17.653], [9.127, 2.704, 19.776], [5.822, 9.435, 14.7], [9.18, 4.6, 20.916], [3.876, 1.704, 16.599], [5.884, 7.937, 18.198], [7.421, 6.781, 22.147], [5.055, 0.816, 15.071], [5.597, 6.413, 16.815], [5.668, 1.634, 21.593], [9.681, 4.457, 16.93], [7.493, 6.36, 18.533], [5.61, 3.879, 12.776], [9.181, 9.911, 16.958], [0.338, 9.278, 14.494], [3.911, 0.299, 21.426], [7.412, 0.298, 21.437], [5.668, 8.035, 22.012], [2.508, 7.584, 16.271], [3.991, 3.751, 19.391], [4.691, 7.736, 14.665], [0.594, 9.053, 18.252], [3.923, 9.221, 22.729], [8.87, 7.103, 16.516], [9.171, 1.63, 21.609], [1.134, 4.62, 17.494], [9.174, 10.178, 14.892], [0.553, 0.514, 17.497], [3.931, 5.593, 20.409], [3.008, 5.771, 18.068], [2.17, 1.634, 21.591], [7.409, 3.679, 19.33], [2.159, 7.127, 20.212], [7.354, 0.403, 17.618], [3.86, 1.284, 19.646], [7.329, 3.815, 15.524], [4.234, 3.144, 15.022], [2.29, 2.681, 19.835], [5.681, 4.607, 20.906], [1.994, 4.877, 15.756], [0.41, 0.296, 21.436], [5.661, 7.126, 20.207], [3.92, 6.779, 22.15], [7.683, 8.952, 14.788], [0.416, 9.216, 22.737], [10.446, 1.269, 15.659], [3.7, 6.128, 16.025], [7.41, 9.219, 22.738], [7.559, 9.06, 18.691], [2.18, 4.604, 20.908], [0.421, 6.775, 22.156], [7.388, 1.139, 19.575], [7.436, 5.591, 20.409], [0.434, 3.736, 19.337], [6.168, 9.7, 12.694], [9.126, 1.918, 17.818], [5.67, 9.699, 20.877], [6.197, 2.487, 14.413], [0.444, 6.347, 18.459], [9.173, 2.86, 15.842], [9.251, 7.978, 18.189], [5.636, 2.642, 19.771], [2.167, 8.03, 22.018], [2.467, 0.342, 16.898], [7.722, 1.242, 15.523], [0.544, 1.164, 19.516], [9.174, 7.123, 20.211], [9.164, 9.694, 20.892], [2.233, 7.83, 18.227], [5.608, 1.812, 17.689], [10.216, 3.752, 14.31], [9.956, 3.282, 12.35], [8.158, 3.982, 12.612], [4.035, 8.467, 18.561], [1.069, 5.244, 14.025], [4.644, 7.439, 12.083], [3.636, 3.546, 12.889], [0.349, 6.906, 13.429], [7.703, 5.599, 16.692]]}, "structure_after_r2SCAN": {"cell_angstrom": [10.5, 10.5, 28.0], "elements": "Si O Si O O O O Si Si Si O Si Si O O O O O Si O O O Si Si O O Si O O Si Si O Si O O O O O Si O O Si O O O O O Si Si O O O O Si Si O O O O O O Si Si O O O O Si O Si O O O Hf Hf O Hf Hf O Hf Hf O O O O O O O O O Hf Hf Hf O O O O O O O Hf Hf Hf Hf O O O O Hf O O O Hf O O Hf O O O O O Hf O O O O O Hf O O O O Hf O Hf Hf Hf Hf O O O O O Hf O O Sc O O Sc O Sc O Sc", "tags": "1111100100001101100111010101011000010011100001010010110000011100101110112221112112112111112221111212111212121111121222121121221211121111121112211111111111", "positions_angstrom": [[7.368, 6.831, 10.086], [1.645, 4.009, 12.274], [1.669, 4.752, 10.768], [3.718, 1.686, 12.239], [7.412, 0.368, 10.291], [4.228, 0.771, 6.209], [3.615, 0.023, 8.564], [10.257, 6.244, 10.309], [8.544, 1.323, 6.325], [1.654, 8.799, 6.83], [7.317, 7.693, 6.307], [6.32, 3.353, 6.361], [6.932, 4.203, 11.672], [6.91, 3.202, 10.382], [10.498, 6.438, 8.751], [6.776, 5.716, 11.099], [10.216, 4.671, 10.777], [3.289, 8.769, 6.66], [4.272, 9.977, 7.179], [6.543, 8.219, 10.282], [2.637, 8.385, 13.177], [3.393, 5.834, 13.695], [1.027, 1.058, 6.041], [5.677, 3.076, 9.333], [3.034, 5.487, 8.226], [4.641, 1.978, 9.904], [7.544, 6.204, 6.949], [8.907, 7.078, 10.595], [8.376, 9.32, 8.19], [3.769, 0.91, 10.81], [7.296, 0.188, 11.942], [3.107, 3.1, 7.335], [0.102, 6.146, 7.171], [7.594, 2.522, 5.777], [7.888, 10.376, 5.909], [0.03, 1.375, 12.236], [9.104, 5.886, 6.642], [1.35, 9.315, 8.371], [1.018, 8.417, 13.18], [9.923, 0.103, 9.95], [1.304, 6.395, 10.848], [2.081, 4.222, 7.871], [1.308, 1.248, 7.646], [0.946, 4.78, 6.863], [2.177, 1.953, 5.262], [0.643, 9.19, 11.788], [8.712, 1.345, 7.97], [4.954, 8.33, 10.652], [7.343, 9.203, 6.91], [6.665, 4.953, 6.369], [7.141, 1.565, 12.773], [1.139, 9.95, 5.782], [4.356, 9.84, 10.808], [4.017, 5.67, 9.48], [8.544, 0.18, 9.094], [5.803, 9.532, 7.301], [6.145, 2.661, 7.84], [0.892, 7.412, 6.521], [7.179, 6.339, 8.528], [8.798, 10.091, 12.384], [1.568, 3.831, 9.381], [10.207, -0.024, 11.546], [2.012, 0.276, 8.758], [4.918, 3.121, 5.524], [3.355, 4.99, 10.842], [10.025, 1.533, 5.68], [2.179, 0.83, 10.273], [3.844, 7.35, 13.267], [5.185, 4.608, 9.174], [3.613, 2.255, 6.035], [4.3, 7.273, 9.554], [6.127, 9.606, 16.715], [2.408, 9.742, 20.694], [9.414, 8.07, 21.824], [0.674, 5.634, 20.216], [2.393, 2.832, 17.489], [9.372, 2.75, 19.605], [5.91, 9.458, 14.612], [9.423, 4.644, 20.722], [4.05, 1.719, 16.52], [6.091, 7.972, 18.02], [7.664, 6.826, 21.952], [5.21, 0.863, 14.967], [5.807, 6.446, 16.644], [5.912, 1.678, 21.399], [9.876, 4.489, 16.803], [7.738, 6.418, 18.341], [5.683, 3.865, 12.717], [9.367, 9.94, 16.788], [0.47, 9.322, 14.386], [4.155, 0.343, 21.231], [7.656, 0.342, 21.243], [5.911, 8.079, 21.818], [2.659, 7.552, 16.094], [4.236, 3.784, 19.213], [4.799, 7.736, 14.547], [0.792, 9.09, 18.091], [4.166, 9.265, 22.534], [9.09, 7.152, 16.308], [9.414, 1.674, 21.415], [1.329, 4.646, 17.325], [9.303, 10.239, 14.716], [0.725, 0.538, 17.311], [4.174, 5.637, 20.215], [3.232, 5.792, 17.899], [2.413, 1.678, 21.397], [7.657, 3.729, 19.145], [2.403, 7.172, 20.018], [7.552, 0.433, 17.459], [4.094, 1.31, 19.437], [7.49, 3.864, 15.426], [4.384, 3.199, 14.972], [2.531, 2.724, 19.656], [5.924, 4.651, 20.712], [2.159, 4.871, 15.586], [0.653, 0.34, 21.242], [5.904, 7.171, 20.012], [4.164, 6.824, 21.955], [7.775, 9.041, 14.688], [0.66, 9.26, 22.543], [10.601, 1.312, 15.489], [3.892, 6.111, 15.876], [7.653, 9.263, 22.543], [7.763, 9.094, 18.525], [2.423, 4.648, 20.713], [0.664, 6.82, 21.961], [7.627, 1.188, 19.399], [7.679, 5.635, 20.214], [0.68, 3.771, 19.173], [6.192, 9.739, 12.62], [9.367, 1.947, 17.669], [5.913, 9.743, 20.682], [6.348, 2.535, 14.343], [0.677, 6.386, 18.267], [9.329, 2.897, 15.731], [9.453, 8.02, 17.992], [5.892, 2.692, 19.585], [2.41, 8.074, 21.823], [2.641, 0.345, 16.741], [7.89, 1.297, 15.43], [0.779, 1.2, 19.332], [9.417, 7.167, 20.016], [9.408, 9.738, 20.697], [2.433, 7.875, 18.034], [5.85, 1.871, 17.532], [10.318, 3.8, 14.193], [10.022, 3.267, 12.28], [8.222, 3.986, 12.561], [4.241, 8.48, 18.39], [1.162, 5.282, 13.916], [4.745, 7.447, 11.982], [3.706, 3.535, 12.879], [0.414, 6.941, 13.353], [7.896, 5.661, 16.494]]}, "run_times": ["melt and quench of 2 cells with the learned potential PET-MAD, 64 runs (154 atoms): 1,883 to 4,346 s each on 4 vCPUs (AMD EPYC, Intel Xeon).", "r²SCAN relaxation, 128 runs (154 atoms): 101 to 874 s each on 16 vCPUs (AMD EPYC, Intel Xeon).", "HSE06 single point, 4 runs (154 atoms): 328 to 434 s each on 16 vCPUs (AMD EPYC)."]}